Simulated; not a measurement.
{"formula": "NaI", "space_group": "Fm-3m", "property": "band gap", "method": {"name": "HSE06, without phonons or spin–orbit coupling, but for the values that name the coupling", "program": "dft", "known_error": "In our tests on ten ionic halides to which it gave 4 to 6 eV, HSE06 was 1.1 to 2.6 eV narrower than the measured band gap."}, "notes": ["The change that spin–orbit coupling makes to the gap is from HSE06 made self-consistent with it."], "structure": {"cell": {"a": 6.396}, "sites": [["Na", "4a", 0, 0, 0], ["I", "4b", 0.5, 0.5, 0.5]], "relaxed_in": "r²SCAN+rVV10", "starting_structure": "a measured one from the Crystallography Open Database"}, "values": {"band_gap_eV": 4.78, "gap_type": "direct", "valence_top_at": "Γ", "conduction_bottom_at": "Γ", "least_direct_gap_eV": 4.78, "band_gap_with_spin_orbit_eV": 4.42, "least_direct_gap_with_spin_orbit_eV": 4.42}, "measured": ["The measured band gap is 5.9 eV, at 300 K, taken here to be of the form with space group Fm-3m (quoted by Mishra and Makov, Materials, 2022).", "The measured optical gap is 5.6 eV, at an unstated temperature, from the lowest absorption peak, taken here to be of the form with space group Fm-3m (quoted by Onishi and Fu, arXiv:2406.06783, 2024).", "A measured gap includes the effects of vibrations and of spin–orbit coupling, which usually narrow it, and an optical one is lower again by the exciton's binding. Where the gap is indirect, a value that isn't said to be direct or indirect may be the lowest direct gap.", "A measured optical gap includes the effect of vibrations, which usually narrow it, by as much as 1 eV in the widest gaps. The exciton's binding lowers it too, and only some calculations include that. It can lie above a calculated one where the gap is indirect or forbidden, or where it is read from a Tauc plot, which depends on the kind of transition that is assumed.", "Measured: band gap 5.86 eV.", "Measured: band gap 5.9 eV.", "Measured: band gap 5.8 eV."], "ground_state": {"method": "r²SCAN+rVV10", "program": "dft", "energy_above_hull_meV_per_atom": 0, "band_gap_eV": 4.47, "band_gap_with_spin_orbit_eV": 4.13, "magnetic_order": "none"}, "notes_on_the_results": {"notes": ["The paper that quotes that gap has it only as the heading of a column, which also lists two silver halides' gaps at about the values that optical absorption gives at 4.2 K (Joesten, thesis, 1966)."]}, "run_times": {"this_property": ["HSE06 single point (2 atoms, 4×4×4 k-mesh): 5 s on 16 vCPUs (AMD EPYC).", "HSE06+SOC single point (2 atoms, 4×4×4 k-mesh): 9 s on 16 vCPUs (AMD EPYC).", "Together these used 3.7 vCPU-minutes."]}}